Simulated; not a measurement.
{"formula": "LaAsS", "space_group": "I4/mmm", "property": "optical response and colour of a metal", "method": {"name": "r²SCAN", "program": "dft", "known_error": "In our tests on 21 metals, its reflectance near 633 nm missed the measured one by 4 percentage points in the median, but by 19 to 28 in copper, TiN and AuAl₂, and in an earlier test by 38 in VN."}, "notes": ["The spectrum is that of independent particles, without local fields or spin–orbit coupling. The free electrons' damping isn't calculated, but taken as 0.1 eV. The transitions between bands are smeared by 0.1 eV, and their lifetimes, which would smooth peaks and dips, are left out.", "r²SCAN misplaces the f levels of La, so the transitions from or to them are unreliable.", "The lowest plasmon is taken as the first energy at which ε₁ rises through zero with an ε₂ under 2, or under 5 if that zero is sharp. The strongest peak of energy loss can lie far higher. Over 8 eV ε₁ often grazes zero, so the plasmon can be many eV wide, and another zero could have counted. Its energy hasn't been tested against measurement."], "caution": "The crystal's structure or ground state is in some doubt; see the notes after the results.", "values": {"unscreened_plasma_energy_of_free_electrons_eV": 4.89, "least_unscreened_plasma_energy_over_polarisations_eV": 0.25, "polarisation_of_plasmon_and_onset": "across c", "lowest_plasmon_eV": 15.92, "interband_onset_eV": null, "reflectance_percent": {"450 nm": 29, "550 nm": 27, "633 nm": 55, "650 nm": 57}, "permittivity_at_633_nm": {"ε1": -0.23, "ε2": 2.7}, "dip_in_reflectance": {"wavelength_nm": 400, "reflectance_percent": 20}, "interband_ε2": {"0.5 eV": 1.1, "0.75 eV": 3.7, "1 eV": 8.8, "1.25 eV": 5.1, "1.5 eV": 3.5, "2 eV": 2.3, "3 eV": 2.9, "5 eV": 8.8}, "plasmonic_quality_−ε1/ε2_at_633_nm": 0.08, "colour_CIELAB": {"L*": 65, "a*": 22, "b*": 10, "C*": 24}, "sunlight_absorbed_by_an_opaque_piece_percent": 47, "daylight_through_a_10_nm_film_percent": 64, "width_of_hyperbolic_range_eV": 1.81, "absorption_of_a_small_sphere_in_water_um2_per_um3": {"400 to 700 nm": 28, "700 to 1350 nm": 4.1}, "mean_interband_ε2_from_800_to_2500_nm": 5.1}, "structure": {"cell": {"a": 3.992, "c": 17.886}, "sites": [["La", "4e", 0, 0, 0.1458], ["As", "4c", 0, 0.5, 0], ["S", "4e", 0, 0, 0.3134]], "relaxed_in": "r²SCAN", "starting_structure": "a calculated one from the Alexandria database"}, "ground_state": {"method": "r²SCAN", "program": "dft", "energy_above_hull_meV_per_atom": 49, "magnetic_order": "none"}, "notes_on_the_results": {"notes": ["A reflectance is a flat surface's at normal incidence, and the colour is that of its mirror reflection in daylight. They and ε are means over polarisations. The film is free-standing, and the sunlight is AM1.5G. The sphere is far smaller than the wavelength, and a value for a range is a mean over photon energy. The dip is the lowest clear local minimum from 390 to 750 nm, and its place is only rough.", "The crystal is so anisotropic that the film is calculated from the whole tensor of ε, and not from its mean. The film's value is the daylight that passes through flat grains which are much wider than the wavelength, averaged over all their orientations, for unpolarised light that falls face on. A single crystal 10 nm thick would pass 59 to 72%, depending on its orientation. A film whose grains are far smaller than its thickness would pass 65%, by Bruggeman's effective medium. We haven't tested either model of the grains against a measured film, and grains of a size between them can give a value outside both.", "The free electrons' plasma energy is 4.89 eV (6.0 across c and 0.3 along c). The plasmon is given for light polarised across c, where the crystal conducts best. That polarisation's ε₁ first rises through zero at 2.28 eV, but with an ε₂ of 2.9 that is too damped to count as a plasmon. With such a loss a zero counts only if its width is under a fifth of its energy, and this one's width is 0.47 eV. The lowest zero that is sharp, or has little loss, is the plasmon at 15.92 eV.", "Up to 8 eV, the mean ε₂ of the transitions between bands has local peaks of 9.9 at 1.0 eV, 4.4 at 2.6 eV and 11 at 4.7 eV. For light polarised across c, the ε₂ of the transitions between bands is already over 1 at 0.3 eV, the lowest energy that is looked at, so no onset is given. A clear window, in which it stays under 1 just above the plasmon, is looked for only where the plasmon lies under 5 eV.", "At 633 nm, by axis, ε is −4.7 + 2.6i across c and 8.8 + 2.9i along c. Depending on the polarisation, it reflects 69% across c and 26% along c, a contrast of 43 points.", "Between 0.5 and 5 eV, a small sphere of it in water absorbs with its most prominent peak at 2.05 eV, where its cross-section for each volume is 60 μm² per μm³ and ε is −3.4 + 2.5i for the polarisation that absorbs most. The sphere's plasmon needs ε₁ near −3.5 and a small ε₂.", "From 0.3 eV, the lowest energy that is looked at, to 2.11 eV the crystal is hyperbolic: ε₁ is negative for one polarisation and positive for another, and in both larger in size than ε₂. The loss matters least at 0.64 eV, where ε is −91 + 14i across c and 11 + 0.11i along c. Its upper end is set by the negative ε₁, and just beyond it ε is −2.3 + 2.4i across c.", "The remaining notes are on the crystal's structure and ground state.", "The crystal lies 49 meV per atom above another structure of this formula, in space group Pnma."]}, "run_times": {"this_property": ["r²SCAN single point with independent-particle optics (6 atoms, 512 k-points, 97 bands, k·p interpolation between the k-points): 81 s on 4 vCPUs (Intel Xeon)."]}}